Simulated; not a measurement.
{"formula": "KLaPdO3", "space_group": "C2/m", "property": "Seebeck coefficient against doping and temperature", "of": {"carriers": "holes"}, "method": {"name": "Boltzmann equation at a constant relaxation time, on r²SCAN's bands with spin–orbit coupling", "program": "The DFT code and BoltzTraP2 26.3.1", "known_error": "In our tests on 18 doped crystals with gaps under 1 eV in r²SCAN, it missed 76 measured coefficients by 24 μV/K in the median, and nine in ten by under 100."}, "notes": ["BoltzTraP2 interpolated the bands from 540 k-points that symmetry leaves distinct, and misses further points near the edges by about 1 meV.", "Each mass is that of one parabolic band with as many holes and the same conductivity or Seebeck coefficient. Those are of the holes alone, and count the undoped crystal's own among them.", "While one sign of carrier conducts, the coefficient depends on how the relaxation time changes with energy, and not on its length. The second set of values has scattering in proportion to the density of states, which in doped crystals missed measurements by more, nearly always falling short, and sometimes had the wrong sign.", "Doping only moves the Fermi level in the static crystal's bands, which is crude at 10²¹ per cm³. Phonon drag and polarons are left out, and whether the crystal can be so doped or so heated isn't calculated."], "caution": "Some of these results are doubtful; see the notes after them.", "structure": {"cell": {"a": 13.437, "b": 3.987, "c": 7.455, "beta": 105.69}, "sites": [["K", "4i", 0.1415, 0, 0.0654], ["La", "4i", 0.1504, 0, 0.5843], ["Pd", "4i", 0.4935, 0, 0.728], ["O", "4i", 0.0069, 0, 0.3028], ["O", "4i", 0.3338, 0, 0.6375], ["O", "4i", 0.3492, 0, 0.2132]], "relaxed_in": "r²SCAN", "starting_structure": "a measured one from the Crystallography Open Database"}, "values": {"net_doping_per_cm3": [1e+18, 1e+19, 1e+20, 1e+21], "seebeck_coefficient_microvolt_per_K": {"300 K": [710, 512, 314, 121], "600 K": [-86, 549, 379, 184], "900 K": [-348, -189, 365, 215]}, "seebeck_coefficient_with_scattering_by_density_of_states_microvolt_per_K": {"300 K": [709, 510, 314, 126], "600 K": [-498, 464, 374, 177], "900 K": [-433, -399, 250, 202]}, "seebeck_coefficient_by_axis_microvolt_per_K": {"best conducting": {"300 K": [716, 517, 319, 126], "600 K": [-87, 553, 383, 187], "900 K": [-348, -189, 367, 216]}, "second": {"300 K": [649, 450, 250, 31], "600 K": [-295, 483, 288, 81], "900 K": [-411, -359, 318, 136]}, "third": {"300 K": [702, 504, 306, 109], "600 K": [367, 440, 355, 157], "900 K": [180, 299, 235, 194]}}, "conductivity_over_relaxation_time_1e18_per_ohm_m_s": {"300 K": [0.0083, 0.083, 0.83, 7.8], "600 K": [0.022, 0.081, 0.79, 7.8], "900 K": [0.45, 0.34, 0.8, 7.5]}, "conductivity_over_relaxation_time_by_axis_1e18_per_ohm_m_s": {"best conducting": {"300 K": [0.023, 0.23, 2.3, 22], "600 K": [0.061, 0.23, 2.2, 22], "900 K": [1.3, 0.99, 2.3, 22]}, "second": {"300 K": [0.0021, 0.021, 0.2, 1.1], "600 K": [0.0022, 0.011, 0.1, 0.69], "900 K": [0.046, 0.03, 0.067, 0.5]}, "third": {"300 K": [0.00026, 0.0026, 0.026, 0.24], "600 K": [0.0012, 0.0024, 0.022, 0.2], "900 K": [0.008, 0.01, 0.022, 0.18]}}, "undoped_seebeck_coefficient_microvolt_per_K": {"600 K": -499, "900 K": -359}, "undoped_seebeck_coefficient_with_scattering_by_density_of_states_microvolt_per_K": {"600 K": -614, "900 K": -434}, "undoped_seebeck_coefficient_by_axis_microvolt_per_K": {"best conducting": {"600 K": -501, "900 K": -360}, "second": {"600 K": -600, "900 K": -412}, "third": {"600 K": 382, "900 K": 157}}, "undoped_conductivity_over_relaxation_time_1e18_per_ohm_m_s": {"600 K": 0.032, "900 K": 0.47}, "undoped_conductivity_over_relaxation_time_by_axis_1e18_per_ohm_m_s": {"best conducting": {"600 K": 0.091, "900 K": 1.4}, "second": {"600 K": 0.0041, "900 K": 0.049}, "third": {"600 K": 0.00069, "900 K": 0.0079}}, "undoped_carriers_of_each_sign_per_cm3": {"600 K": 5.3e+17, "900 K": 8.3e+18}, "fermi_level_below_the_valence_band_top_eV": {"300 K": [-0.16, -0.1, -0.04, 0.04], "600 K": [-0.35, -0.24, -0.12, 0.02], "900 K": [-0.41, -0.37, -0.22, -0.02]}, "conductivity_mass_in_electron_masses": {"300 K": [3.4, 3.4, 3.4, 3.6], "600 K": [3.6, 3.6, 3.6, 3.6], "900 K": [3.7, 3.7, 3.7, 3.8]}, "seebeck_mass_in_electron_masses": {"300 K": [5.3, 5.3, 5.3, 4.6], "600 K": [4.4, 4.4, 4.4, 4.2], "900 K": [3.9, 3.9, 3.8, 3.6]}, "highest_power_factor_over_relaxation_time_1e10_W_per_m_K2_s": {"300 K": 13, "600 K": 26, "900 K": 34}, "doping_at_that_power_factor_per_cm3": {"300 K": 5e+20, "600 K": 1e+21, "900 K": 1e+21}, "seebeck_coefficient_at_that_power_factor_microvolt_per_K": {"300 K": 170, "600 K": 184, "900 K": 215}, "gap_of_these_bands_eV": 0.7}, "ground_state": {"method": "r²SCAN", "program": "dft", "energy_above_hull_meV_per_atom": 0, "magnetic_order": "none"}, "notes_on_the_results": {"notes": ["The undoped crystal's own electrons and holes change the coefficient by 10 μV/K or more up to 10¹⁹ per cm³ at 600 K and up to 10²⁰ at 900 K, and the second set's often at heavier doping and lower temperature too. Those values, of which some even have their sign reversed, hang on the gap, and on giving electrons and holes the same relaxation time. r²SCAN usually makes a gap too narrow. HSE06 gives these bands a gap of 2.19 eV.", "The bands have a gap of 0.70 eV, against a gap of 0.69 eV without spin–orbit coupling. r²SCAN puts empty f bands too low and filled ones too high, so these results would be unreliable if the narrow f bands of La lay near a band edge, which this calculation doesn't tell.", "Within 0.3 eV of their top, the valence bands have maxima at the zone-boundary point k = (0.5, 0.5, 0) (one valley) and at the zone-boundary point k = (0.5, 0.5, 0) (one valley, 0.14 eV lower). Here k is in the reciprocal axes of the conventional cell. Valleys with a barrier of under 15 meV between them count as one.", "The undoped values hang on the gap, and the coefficient above all on the assumption that electrons and holes have the same relaxation time. At 300 K the gap is too wide for the sums to give them.", "The values without an axis are for grains of all orientations side by side. In so low a symmetry the axes are the conductivity's principal ones, which are found anew at each doping and temperature. It can conduct under 5% as well along the second and along the third as it does at best, so the coefficient there is of little use, and a few carriers of the other sign can set it.", "The highest power factor is sought among the dopings of 10¹⁷ to 10²¹ per cm³ that give the coefficient the carriers' own sign, and leave the Fermi level within 0.5 eV of the gap. At 600 and 900 K it is still rising at one of those limits.", "The remaining notes are on the crystal's structure and ground state.", "In our tests on compounds of Rh, Ir, Pd, Pt or Au with oxygen or a halogen, so narrow a gap in r²SCAN was typically 45 to 65% narrower than HSE06's, which may itself be too wide."]}, "run_times": {"this_property": ["r²SCAN+SOC single point with band energies, 3 runs (12 atoms, 108 k-points): from 24 s (bands at 64 k-points) to 71 s (bands at 262 k-points) on 16 vCPUs (AMD EPYC), summing to 2.5 min.", "BoltzTraP2, band interpolation and Boltzmann transport (12 atoms, 9 bands, 540 irreducible k-points): 11 s on 4 vCPUs (AMD EPYC).", "BoltzTraP2, band interpolation and search for valleys (12 atoms, 9 bands, 540 irreducible k-points): 8 s on 4 vCPUs (AMD EPYC).", "Together these used 40 vCPU-minutes."]}}